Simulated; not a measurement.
{"formula": "Bi2SbAs3", "space_group": "Pmmn", "property": "Bader charges", "method": {"name": "r²SCAN+rVV10, with Bader's analysis of the density", "program": "our DFT code", "known_error": "In our tests on over 100 crystals, our DFT code's and VASP's mean charges of an element differed by 0.01 e in the median, and by about 0.3 e at most, in perchlorates, where our DFT code's match a calculation with all the electrons."}, "notes": ["A Bader charge is not an oxidation state: in a salt it's usually smaller, and in an alloy it also counts how the atoms share the space.", "Our own script averages the atoms' charges, and gives any maximum of the density on a bond between two like atoms of a non-metal or metalloid to those atoms.", "Electrons between the atoms, as in an electride, count as an atom's unless the density has a maximum there.", "The values leave out spin–orbit coupling."], "values": {"mean_charges_e": {"Bi": 0.66, "Sb": 0.53, "As": -0.62}, "mean_basin_volumes_Å3": {"Bi": 26.3, "Sb": 25.0, "As": 26.1}}, "structure": {"origin_choice": 2, "cell": {"a": 4.17, "b": 12.58, "c": 5.94}, "sites": [["Bi", "4e", 0.25, 0.5822, 0.2404], ["Sb", "2a", 0.25, 0.25, 0.2688], ["As", "2a", 0.25, 0.25, 0.7291], ["As", "4e", 0.25, 0.5904, 0.7579]], "relaxed_in": "r²SCAN+rVV10", "starting_structure": "a calculated one from the Alexandria database"}, "ground_state": {"method": "r²SCAN+rVV10", "program": "our DFT code", "energy_above_hull_meV_per_atom": 61, "magnetic_order": "none"}, "run_times": {"this_property": ["Our DFT code, r²SCAN+rVV10 single point with Bader charges (12 atoms, 288 k-points): 19 s on 16 vCPUs (AMD EPYC)."]}}